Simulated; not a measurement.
{"material": "amorphous Ta₆₂Hf₁₇Ge₁₁Si₁₀ oxide", "family": "optical oxide films and glasses", "design": {"base": "Ta", "second": "Hf", "second_percent": 17, "third": "Ge", "third_percent": 11, "fourth": "Si", "fourth_percent": 10}, "nominal_atomic_percent": {"Ge": 3.32, "Hf": 5.14, "O": 69.79, "Si": 3.02, "Ta": 18.73}, "method": "The learned potential PET-MAD-S 1.6 cooled 6 melts of about 98 atoms (starting temperature 4100 to 4400 K) at 89 to 98 K/ps, with its pressure corrected to DFT's, to 45% of their starting temperature, and then to 300 K in a few ps. r²SCAN+rVV10 then relaxed each glass's atoms and volume at 0 K. Springs kept the hot anions from pairing. So fast a quench leaves more disorder than a real glass has, and the composition may really crystallise or unmix. VASP then calculated the cells in r²SCAN+rVV10 at one k-point, without spin. A cell counts as relaxed if no force is over 0.15 eV/Å. A learned potential proposes how the ions follow a strain or a field, and directions in which it slides are pinned. That can leave one cell's modulus a fifth too high. The moduli are Voigt's averages, an upper bound. Neighbours are counted within 1.32 times the cation's usual distance to its three nearest anions, and their means are over the cations. The mean bond length averages each kind of bond's median. The formation energy is from the elements' crystals and molecules, whose runs had their own cutoff and k-meshes, with no correction. The electrons' responses are plain r²SCAN's. The spectrum is of independent electrons on a finer mesh, with the empty bands raised by HSE06's shift. Tauc's line is fitted where α is 30,000 to 200,000 per cm, and no gap is given where it ends well below the cells' lowest transitions. The index is at 633 nm, from ε∞ in a finite field, with that spectrum's dispersion.", "check_against_measurements": {"summary": "Against measurements on dense films and bulk glasses of oxides and oxynitrides, this method's mean error, and its root-mean-square error in a change, were: density 1% low and 5% (45 cases); Young's modulus 18% low and 21% (29 cases); index 1% high and 3% (34 cases); dielectric constant κ 3% low and 37% (76 cases); Tauc gap 13% low and 23% (31 cases, and 1 with no value). Over amorphous materials of all sorts, they were 1% high and 2% for 50 bond lengths, and 1% high and 13% for 53 coordination numbers. No formation energy or thermal conductivity was compared.", "properties": {"density": {"bar": "met", "least_change_taken_as_resolved": "12%"}, "Young's modulus": {"bar": "missed, with an error in a change of 21% (23% among films), against a bar of 11% and 64% for predicting no change", "least_change_taken_as_resolved": "26%"}, "refractive index": {"bar": "missed, with an error in a change of 4.1% among films, against a bar of 3.5% and 19% for predicting no change", "least_change_taken_as_resolved": "7%"}, "dielectric constant κ": {"bar": "missed, with an error in a change of 37% (45% among films), against a bar of 15% and 90% for predicting no change", "least_change_taken_as_resolved": "57%"}, "Tauc gap": {"bar": "missed, with an error in a change of 23%, against a bar of 9% and 39% for predicting no change", "least_change_taken_as_resolved": "26%"}, "mean bond length": {"bar": "missed, with an error in a change of 2.7% among films, against a bar of 2% and 22% for predicting no change", "least_change_taken_as_resolved": "4%"}, "mean coordination number": {"bar": "missed, with an error in a change of 13% (15% among films), against a bar of 10% and 69% for predicting no change", "least_change_taken_as_resolved": "17%"}}}, "density_g_per_cm3": {"mean": 6.781, "standard_error": 0.077, "cells": 6}, "youngs_modulus_gpa": {"mean": 87.497, "standard_error": 3.945, "cells": 6}, "refractive_index": {"mean": 1.977, "standard_error": 0.01, "cells": 4}, "static_dielectric_constant": {"mean": 13.506, "standard_error": 0.474, "cells": 4}, "tauc_gap_ev": {"mean": 4.881, "standard_error": 0.106, "cells": 4}, "mean_coordination": {"mean": 5.388, "standard_error": 0.054, "cells": 6}, "mean_bond_length_angstrom": {"mean": 1.941, "standard_error": 0.005, "cells": 6}, "formation_energy_ev_per_atom": {"mean": -2.982, "standard_error": 0.01, "cells": 6}, "reuss_lower_bound_on_youngs_modulus_gpa": 70.143, "neighbours": {"Ge": {"O": {"number": 4.2, "median_distance_angstrom": 1.757}}, "Hf": {"O": {"number": 6.267, "median_distance_angstrom": 2.107}}, "O": {"Ge": {"number": 0.204, "median_distance_angstrom": 1.757}, "Hf": {"number": 0.457, "median_distance_angstrom": 2.107}, "Si": {"number": 0.175, "median_distance_angstrom": 1.627}, "Ta": {"number": 1.496, "median_distance_angstrom": 1.952}}, "Si": {"O": {"number": 4.0, "median_distance_angstrom": 1.627}}, "Ta": {"O": {"number": 5.591, "median_distance_angstrom": 1.952}}}, "spectrum": {"note": "Near and below the gap it includes the defect states that so fast a quench leaves.", "photon_energy_ev": [3.9, 4.4, 4.9, 5.4, 5.9, 6.4, 6.9, 7.4, 7.9], "epsilon_2": [0.0, 0.0, 0.041, 0.563, 1.992, 3.617, 4.528, 4.562, 4.235]}, "notes_on_the_results": {"remarks": ["HSE06's highest filled and lowest empty levels at Γ, which may be a defect's, lie 5.12, 4.73, 4.79, 4.66 eV apart in the cells. It puts the six levels on each side of the gap 1.08 eV further apart, on average, than r²SCAN does.", "Tauc's line is fitted to the cells' mean r²SCAN spectrum of independent electrons, raised by that much, where α is 30,000 to 200,000 cm⁻¹. α first reaches 10,000 cm⁻¹ at 5.05 eV and 100,000 cm⁻¹ at 5.55 eV.", "The cells' own indices are 1.989, 1.949, 1.992, 1.976, and those cells' mean density is 6.826 g/cm³."]}, "run_times": ["melt and quench on the learned potential PET-MAD-S 1.6 (with VASP's single points, to correct its pressure), 6 runs (96 to 103 atoms): 6,289 to 12,061 s each on 4 vCPUs (AMD EPYC).", "r²SCAN+rVV10 relaxation in VASP, 6 runs (96 to 103 atoms): 684 to 3,056 s each on 16 vCPUs (AMD EPYC, Intel Xeon).", "r²SCAN response to a field in VASP, 4 runs (96 to 103 atoms): 1,640 to 2,334 s each on 16 vCPUs (AMD EPYC, Intel Xeon).", "r²SCAN+rVV10 force constants in VASP, 4 runs (96 to 103 atoms): 825 to 1,413 s each on 16 vCPUs (AMD EPYC, Intel Xeon).", "r²SCAN+rVV10 elastic constants in VASP, 6 runs (96 to 103 atoms): 1,591 to 3,097 s each on 16 vCPUs (AMD EPYC).", "HSE06 levels in VASP, 4 runs (96 to 103 atoms): 221 to 308 s each on 16 vCPUs (AMD EPYC, Intel Xeon).", "r²SCAN optical spectrum in VASP, 4 runs (96 to 103 atoms): 486 to 1,142 s each on 16 vCPUs (AMD EPYC, Intel Xeon).", "r²SCAN response to a field in VASP (again, by damped steps, as the Born charges had missed their sum rule), 2 runs (96 to 99 atoms): 2,353 to 2,363 s each on 16 vCPUs (AMD EPYC, Intel Xeon)."]}